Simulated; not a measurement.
{"formula": "PbMoO4", "space_group": "I4_1/a", "property": "the electronic and static permittivities, Born charges and optical vibrations at Γ", "method": {"name": "the dielectric response, starting from the crystal as relaxed in HSE06", "program": "our DFT code", "run_in": "HSE06", "by_quantity": ["birefringence: HSE06, of the electrons alone, at long wavelengths; in size", "refractive index: HSE06, of the electrons alone, at long wavelengths"], "in_general": "Perturbation theory gives the electronic permittivity and, except in most magnets, the Born charges. Where it can't take the ground state's functional, another stands in. Harmonic vibrations give the ions' part. Against measurements, r²SCAN's electronic permittivity was typically 5% off (HSE06's 2%), at worst 31% high or 66% low, and the top frequency 3%. Across 120 crystals, r²SCAN's static permittivity was typically 4% off below 20, and 21% above. Our DFT code gives the electrons' response and force constants. A repeat uses VASP. Our own scripts take slopes where runs give only forces or Berry phases, impose symmetry and sum rules, find the modes, and apply Gonze and Lee's formulas.", "caveats": ["Our DFT code calculated the response to a field and the vibrations at Γ by perturbation theory in HSE06, for the relaxed crystal. The force constants come from a coarser k-mesh than usual, and are corrected by the change that r²SCAN shows between the two. The field's k-mesh was a little too coarse. So the response is corrected by two thirds of the change that r²SCAN shows from that mesh to a converged one, since HSE06's electronic permittivity changed by about that share in our tests."]}, "structure": {"origin_choice": 2, "cell": {"a": 5.468, "c": 12.167}, "sites": [["Pb", "4a", 0, 0.25, 0.125], ["Mo", "4b", 0, 0.25, 0.625], ["O", "16f", 0.1338, 0.0168, 0.7049]], "relaxed_in": "HSE06", "starting_structure": "a measured one from the Crystallography Open Database"}, "values": {"electronic_permittivity": 4.49, "static_permittivity": 42.5, "refractive_index": 2.119, "birefringence": 0.072, "lowest_optical_vibration_at_Γ_in_cm⁻¹": 49, "highest_vibration_at_Γ_without_the_longitudinal_shift_in_cm⁻¹": 919, "highest_vibration_at_Γ_with_the_longitudinal_shift_in_cm⁻¹": 921}, "notes_on_the_results": {"notes": ["Our DFT code calculated the response to a field and the vibrations at Γ by perturbation theory in HSE06, for the relaxed crystal. The force constants come from a coarser k-mesh than usual, and are corrected by the change that r²SCAN shows between the two. The field's k-mesh was a little too coarse. So the response is corrected by two thirds of the change that r²SCAN shows from that mesh to a converged one, since HSE06's electronic permittivity changed by about that share in our tests. Uncorrected, its mean is 4.41.", "Electronic permittivity ε∞, with the ions held: 4.59 in the plane of a and b and 4.29 along c, with a mean of 4.49. Well below the gap and above the vibrations, the mean gives a refractive index of 2.119, and the birefringence is 0.072, with the lower index for a field along c.", "Born charges in e, as means over directions: Pb +3.88, Mo +5.01, O −2.22 (principal values −4.25, −1.56 and −0.85).", "Static permittivity, with the ions free and the cell held: 39.6 in the plane of a and b and 48.3 along c, with a mean of 42.5. Of the 38.0 that the ions add to the mean, 21.5 comes from the vibration at 64 cm⁻¹ (kinetic energy 36% O, 35% Pb and 28% Mo) and 13.8 from that at 49 cm⁻¹ (43% Pb, 34% Mo and 22% O). The polar vibrations' mean frequency, weighted by what each adds and taken over inverse squares, is 59 cm⁻¹.", "Optical vibrations at Γ, without the longitudinal shift, run from 49 to 919 cm⁻¹, and number 33. The lowest one's kinetic energy is 93% Pb, and the highest one's 100% O. With the field that a long polar wave brings, the highest frequency in any direction is 921 cm⁻¹, and that vibration's kinetic energy is 79% O and 21% Mo."]}, "run_times": {"this_calculation": ["Our DFT code, HSE06 DFPT Γ-point phonons with their ground state (12 atoms, 3×3×3 k-mesh): 4.2 min on 16 vCPUs (Intel Xeon).", "Our DFT code, r²SCAN DFPT Γ-point phonons with their ground state, 2 runs (12 atoms): 88 s (75 k-points) and 1.9 min (3×3×3 k-mesh) on 16 vCPUs (Intel Xeon).", "Our DFT code, HSE06 single point (12 atoms, 16 k-points): 49 s on 16 vCPUs (Intel Xeon).", "Our DFT code, HSE06 DFPT permittivity and Born charges with their ground state (12 atoms, 16 k-points): 2.2 min on 16 vCPUs (Intel Xeon).", "Our DFT code, r²SCAN DFPT permittivity and Born charges with their ground state (12 atoms, 16 k-points): 27 s on 4 vCPUs (AMD EPYC).", "Our DFT code, r²SCAN DFPT permittivity and Born charges with their ground state (12 atoms, 75 k-points, 144-point k-mesh for the field's response in a reduced basis): 66 s on 16 vCPUs (AMD EPYC).", "Together these used 3.2 vCPU-hours."]}}